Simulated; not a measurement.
{"film": "amorphous In–Ti oxide (In:Ti = 5:1)", "defect": "an oxygen vacancy", "series": "Oxygen vacancies in amorphous In–Ti oxide (In:Ti = 5:1), from site to site", "method": "Plane-wave PAW DFT in our DFT code, at the one k-point (¼, ¼, ¼) and at the film's own fixed lattice. r²SCAN found the structures, with the middle of a smooth cutoff at 330 eV in the searches and then at 540 eV. HSE06, DD-PBE0 and HISS are single points at those structures, at 510 eV. DD-PBE0 has 1/ε∞ = 0.24 of exact exchange, by the film's calculated ε∞, and HISS is a double range-separated hybrid. An even number of electrons was relaxed without spin, and then tested for a lower magnetic state in r²SCAN, but in the hybrids' single points only at saddles with a narrow gap, and where Ti has about a fifth or more of r²SCAN's highest filled level. \"HSE06, relaxed\" is no single point, but has each structure converged again in HSE06. At each charge DFT relaxed starting structures about the site, and for a full shell that stayed there a learned potential proposed more. The lowest form at the site was taken, which needn't be the lowest in the cell. Where hops were searched, it then settled, step by step, into any lower minimum that it reaches with its electrons kept, either over less than 0.2 eV or, if that minimum is no hop away, by a way no higher than its lowest hop. Values are for the settled form unless they say otherwise. No search was made for single electrons on one or two Ti ions, which r²SCAN may not hold. A vacancy lies at that O site of the perfect film which is left over when all O are matched to those by the least movement, so it can move while trapped electrons stay on some of the same metals. An ionised one often settles at another site, and its main level then includes that move. Annealing, which wasn't done, would let an ionised one find lower sites and the glass close up further about it, and so raise its levels. Where no other start held two electrons, some moved metals or an O by 1 to 3 Å to make room for them, and how fast such a form arises is unknown. A formation energy has the Fermi level at the conduction edge, counts O from ½O₂ and H from ½H₂ at rest, and has Kumagai and Oba's correction for a charge's images. A level (q/q′) is the Fermi level at which those charges tie. Levels are counted from the same method's conduction edge in the perfect cell, with its atoms at rest, so a negative one is in the gap and a positive one in the band. That edge is at Γ, from a 2×2×2 mesh. Electrons that spread over more than a quarter of the atoms are the band's, and give no value. Atoms' shares and charges, lengths and harmonic wavenumbers are r²SCAN's. A free energy adds the ideal gas and three modes for each atom that comes or goes, and no other change in the film's vibrations or edges. To see whether the glass itself had relaxed, each full shell's form was undone, with any missing O put back in the best of up to 25 holes. A form one hop away wasn't, and may include such a gain. It's the end of one of the lowest few hops, and others may end lower. A metal counts as bonded to O and to H within 2.65 and 2.45 Å for In and 2.55 and 2.3 Å for Ti. A bond to O is broken or made if it passes that by 0.15 Å on both sides. Coordinates are in Å from the O, the vacant site, the H or the middle of two H.", "film's_making": "The film is modelled by 6 cubic and periodic cells of 155 atoms, with no surface and no hydrogen of their own. They're fully oxidised (In at +3, Ti at +4), so no cation dopes them, and they have no carriers. A learned potential cooled each from a melt, at 30 K/ps from 1,900 to 700 K, at no pressure. Its cations began mixed at random, and cells so small can't show whether they would separate. 1 more of this film's cells was dropped for beginning to crystallise. r²SCAN relaxed the cells to zero pressure, though a cube keeps a shear stress, mostly of 1 to 2 GPa, and aged them: it put a vacancy (neutral, and +2) or a proton at each O, or a hydride beside each metal atom, relaxed, undid that and relaxed again, and kept forms that were over 0.04 eV lower with no O–O or metal–metal bond. A wider search can still find lower ones. A sputtered or ALD film isn't made so, and its structure may differ.", "known_errors": "A random sample of defects was repeated, across some tens of amorphous oxides of In or Sn with various other cations. At the same structures, 34 r²SCAN levels differed in VASP by 0.03 eV, and 70 formation energies by 0.05 (root mean squares; 2 and 4% of the gap). From each method's conduction edge, 136 levels lay on average 0.53 eV higher in r²SCAN than in the RPA with G₀W₀'s edge, and 0.38 higher in HSE06 (20 and 14% of G₀W₀'s gap). DD-PBE0's and HISS's differed from the RPA's by 2 and 4% of it (root mean squares), though their gaps are 19 and 23% wider. None of those was a one-electron level, or that of a hydroxyl's own search. The following tests are of the same methods in amorphous In–Ga–Zn oxides, and not in this film. At 34 sites r²SCAN's search was repeated with twice the effort and another seed. Of their 60 forms, 49 kept their energy within 0.05 eV. Seven came out lower, by up to 0.4 eV (about 30% of r²SCAN's gap), and four higher, by up to 0.75. Forms in five compositions were relaxed again in cells eight times as large, in r²SCAN at the lower cutoff and with no new search. Some bare vacancies then gave their electrons to the band, and fell by 0.4 to 1.5 eV (30% of r²SCAN's gap or more), so the small cell can hold forms that a film wouldn't. They were all three neutral ones whose filled level lay within 0.3 eV of the conduction edge, three of 13 from there to 0.7, and seven of nine at +1 within 0.6, but none of 13 deeper forms. With electrons kept at the defect, 39 levels moved by 0.05 eV (root mean square; 4% of that gap), and 81 formation energies by 0.06, but 20 others, in which more than five atoms move over 0.5 Å, by 0.18 (15%). Where the ionised vacancy barely stays at its site, how far it settles depends on the search. ", "lab_check": "Nothing that this method gives for defects in this film has been checked against measurements. Against six measured amorphous oxides with Sn or Mg, HSE06's gaps were on average 31% too narrow, and HISS's and DD-PBE0's 12 and 15% off (root mean squares). What follows is of the same method in oxides of In, Ga and Zn alone. We found no measured thermodynamic level or formation energy of this defect in an amorphous film, so those and their trends with composition are unchecked. In crystalline ZnO, each method makes the vacancy deep, with no stable +1 charge, as is observed. Its filled level's depth there was 32% (1.0 eV) less than its absorption peak's energy in HSE06, which misses our bar of 0.8 eV, and 9 to 11% less in DD-PBE0 and HISS. With no bar set, 53 neutral vacancies' filled levels in amorphous InGaZnO₄ were compared with the mean optical depths of states in two sorts of transistor, which were put down to vacancies only by comparison with DFT. On average HSE06's were 17 and 31% too shallow, DD-PBE0's 36 and 13% too deep, and HISS's within 15%. HSE06's gap of amorphous InGaZnO₄ is 21% under measured ones, and DD-PBE0's and HISS's are 8 to 9% over.", "cell": {"atoms": "In50 Ti10 O95", "side_Å": 12.73, "film's_density_g/cm³": 6.37}, "site": "cell 2, site 119 (In3), an O that was chosen at random, apart from its cell's others", "that_O_in_the_perfect_film": {"its_metals_(and_how_many_O_each_has)": "In at 2.06 Å (6 O), In at 2.07 Å (6 O), In at 2.08 Å (5 O)", "Bader_charge_e": -1.27, "electron's_potential_energy_over_the_mean_at_O_eV": -0.11, "atoms_within_3.5_Å_xyz": "O 0.00 0.00 0.00; In -0.60 0.54 1.89; In 0.65 -1.96 -0.01; In 0.68 1.83 -0.73; O -0.40 2.57 1.16; O -0.50 1.35 -2.59; O 2.30 -1.45 -1.23; O -0.05 -2.21 -2.21; O 1.64 1.27 2.41; O -1.18 -1.40 2.63; O 2.78 1.49 -0.83; O -2.63 1.13 1.60; In -0.61 -0.58 -3.29; O -0.81 -3.34 0.28; O 1.89 -2.52 1.53"}, "cell's_gap_eV": {"r²SCAN": 1.69, "HSE06": 2.64, "DD-PBE0": 3.26, "HISS": 3.56, "HSE06, relaxed": 2.69}, "calculated_static_permittivity_in_the_correction": 18.1, "charges": [{"charge": "+2", "starting_structures": "28, of which 8 went to another place or bonding", "has_settled_at_another_O_site": {"its_metals_(and_how_many_O_each_has)": "Ti at 1.84 Å (6 O), In at 2.13 Å (5 O), In at 2.37 Å (7 O), In at 2.47 Å (6 O)", "Bader_charge_e": -1.24, "electron's_potential_energy_over_the_mean_at_O_eV": 0.3}, "from_the_chosen_site_Å": 5.4, "film's_change": {"furthest_move": "O by 2.93 Å", "move_over_0.5_Å": "2 O, 1 In and 1 Ti", "bonds_broken": "5 In–O and 2 Ti–O", "bonds_made": "6 In–O and 1 Ti–O"}, "atoms_within_3.5_Å_xyz": "Ti -2.14 -0.09 0.46; O -1.66 -1.49 -0.71; O 0.26 2.31 0.30; O 0.80 -2.20 0.47; In 0.42 -1.76 -1.63; O -1.33 0.87 1.93; O -2.11 1.10 -0.95; In -0.35 1.88 -1.73; O 1.52 0.50 2.03; O 2.14 -0.62 -1.33; In 2.43 -0.87 0.68; O -0.37 -0.04 -2.71; Ti 0.21 1.78 2.07; O -2.17 -1.51 2.02", "formation_energy_eV": {"r²SCAN": 1.98, "HSE06": 2.15, "DD-PBE0": 2.72, "HISS": 3.19, "HSE06, relaxed": 2.19}, "of_which_the_images'_correction_in_r²SCAN_eV": 0.21, "formation_energy_at_the_chosen_site,_before_it_settles_eV": {"r²SCAN": 4.37, "HSE06": 4.51, "DD-PBE0": 5.09, "HISS": 5.64, "HSE06, relaxed": 4.48}}, {"charge": "+1", "starting_structures": "4", "trapped_electrons": {"of_the_highest_filled_level": "In with 5 O has 20% (and gains 0.37 e), In with 4 O has 19% (and gains 0.33 e)", "closest_of_those_metals": "In–In at 3.06 Å, against 3.38 in the perfect film"}, "film's_change": {"furthest_move": "O by 0.52 Å", "move_over_0.5_Å": "1 O", "bonds_made": "2 In–O and 1 Ti–O"}, "trapped_electrons'_Kohn–Sham_level_eV": {"r²SCAN": -1.22, "HSE06": -1.8, "DD-PBE0": -2.41, "HISS": -2.44, "HSE06, relaxed": -1.71}, "formation_energy_eV": {"r²SCAN": 4.16, "HSE06": 4.1, "DD-PBE0": 4.39, "HISS": 4.77, "HSE06, relaxed": 4.07}, "of_which_the_images'_correction_in_r²SCAN_eV": 0.08}, {"charge": "0", "starting_structures": "28", "trapped_electrons": {"of_the_highest_filled_level": "In with 4 O has 16% (and gains 0.53 e), In with 5 O has 15% (and gains 0.54 e)", "closest_of_those_metals": "In–In at 2.82 Å, against 3.38 in the perfect film"}, "film's_change": {"furthest_move": "In by 0.69 Å", "move_over_0.5_Å": "1 In", "bonds_broken": "1 In–O", "bonds_made": "1 In–O and 1 Ti–O"}, "atoms_within_3.5_Å_xyz": "In 0.52 -1.66 0.16; In -0.53 0.37 1.81; In 0.55 1.84 -0.64; O -0.41 2.48 1.15; O -0.56 1.31 -2.41; O 2.21 -1.40 -1.09; O -0.06 -2.10 -2.11; O 2.57 1.43 -0.60; O -2.58 1.04 1.59; O 1.64 1.27 2.47; O -1.25 -1.50 2.72; O -0.77 -3.27 0.32; In -0.63 -0.55 -3.30; O 1.88 -2.49 1.51", "trapped_electrons'_Kohn–Sham_level_eV": {"r²SCAN": -1.3, "HSE06": -1.89, "DD-PBE0": -2.5, "HISS": -2.46, "HSE06, relaxed": -1.86}, "formation_energy_eV": {"r²SCAN": 3.26, "HSE06": 3.02, "DD-PBE0": 3.02, "HISS": 3.46, "HSE06, relaxed": 2.97}}], "level_(+2/0)_from_the_conduction_edge_eV": {"r²SCAN": 0.64, "HSE06": 0.44, "DD-PBE0": 0.15, "HISS": 0.14, "HSE06, relaxed": 0.39}, "stable_charge_at_the_conduction_edge,_before_any_hop": {"r²SCAN": "+2", "HSE06": "+2", "DD-PBE0": "+2", "HISS": "+2", "HSE06, relaxed": "+2"}, "those_methods_agree_on_it": true, "levels_with_every_charge_at_the_chosen_site_eV": {"(+2/0)": {"r²SCAN": -0.55, "HSE06": -0.75, "DD-PBE0": -1.04, "HISS": -1.09, "HSE06, relaxed": -0.76}, "(+2/+1)": {"r²SCAN": -0.21, "HSE06": -0.42, "DD-PBE0": -0.7, "HISS": -0.87, "HSE06, relaxed": -0.41}, "(+1/0)": {"r²SCAN": -0.9, "HSE06": -1.08, "DD-PBE0": -1.37, "HISS": -1.31, "HSE06, relaxed": -1.1}}, "correlation_energy_U_there,_the_second_electron's_level_less_the_first's_eV": {"r²SCAN": -0.69, "HSE06": -0.66, "DD-PBE0": -0.67, "HISS": -0.44, "HSE06, relaxed": -0.69}, "notes": ["At charge +2, the film doesn't go back once the defect is undone, but in r²SCAN stays 0.10 eV over where it began."], "note_on_the_runs": "A run of rough relaxations has up to four, with the time of all and the steps of the longest.", "run_times": ["rough r²SCAN relaxations of a search, in our DFT code, 35 runs (154 to 155 atoms): 60 to 2,386 s each on 4 vCPUs (AMD EPYC, Intel Xeon).", "relaxations with a learned potential, and not DFT, 2 runs (154 atoms): 8 to 9 s each on one shared H100.", "r²SCAN relaxation and single point, in our DFT code, 7 runs (154 to 155 atoms): 280 to 1,544 s each on 8 vCPUs (AMD EPYC, Intel Xeon).", "single points in HSE06, DD-PBE0, HISS, with the search for lower states, in our DFT code, 5 runs (154 to 155 atoms): 41 to 166 s each on one H100.", "HSE06 relaxation and single point, in our DFT code, 5 runs (154 to 155 atoms): 22 to 58 s each on one H100.", "the molecule O₂ in each method, in our DFT code (2 atoms): 331 s on 8 vCPUs (AMD EPYC 9755).", "r²SCAN force constants by finite differences, in our DFT code (155 atoms): 662 s on 8 vCPUs (Intel Xeon).", "single points in r²SCAN, HSE06, DD-PBE0, HISS, with the search for lower states, in our DFT code (155 atoms): 115 s on one H100.", "single points in HSE06, with the search for lower states, in our DFT code (155 atoms): 35 s on one H100."]}